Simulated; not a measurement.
{"formula": "CsBaCrF6", "space_group": "Imma", "property": "band gap", "method": {"name": "HSE06, without phonons or spin–orbit coupling", "program": "dft", "known_error": "In our tests on 44 magnetic insulators of 3d metals, HSE06 missed the measured gap, mostly an edge of absorption, by 0.7 eV on average, and was usually too wide."}, "notes": ["Excitations within a partly filled d shell can absorb light far below this gap.", "Coordinates of k are in the reciprocal axes of the conventional cell.", "The remaining notes are on the crystal's structure and ground state.", "r²SCAN+U can choose the wrong magnetic order, or give one to a crystal that really has none."], "caution": "The crystal's structure or ground state is in some doubt; see the notes after the results.", "structure": {"cell": {"a": 7.528, "b": 8.55, "c": 10.51}, "sites": [["Cs", "4e", 0, 0.25, 0.5947], ["Ba", "4a", 0, 0, 0], ["Cr", "4c", 0.25, 0.25, 0.25], ["F", "4e", 0, 0.25, 0.194], ["F", "4e", 0, 0.25, 0.874], ["F", "16j", 0.2114, 0.093, 0.3746]], "relaxed_in": "r²SCAN+U (U = 1 eV on Cr)", "starting_structure": "a calculated one from the Alexandria database"}, "values": {"band_gap_eV": 4.69, "gap_type": "direct", "valence_top_at": "Γ", "conduction_bottom_at": "Γ", "least_direct_gap_eV": 4.69, "sizes_of_the_largest_moments_within_atomic_spheres_μB": {"Cr": 2.42}}, "ground_state": {"method": "r²SCAN+U", "program": "dft", "energy_above_hull_meV_per_atom": 46, "band_gap_eV": 2.94, "magnetic_order": "ferromagnetic", "kind_of_order_is_decided_in_this_method": false}, "notes_on_the_results": {"notes": ["Both edges belong to the majority spin.", "The valence bands are as high at the zone-boundary point k = (0.5, 0, 0.5), to within 0.01 eV.", "The remaining notes are on the crystal's structure and ground state.", "The crystal lies 46 meV per atom above another structure of this formula, one from our own calculations in space group C2/m.", "The magnetic order is undecided, since the lowest states are too close to rank with confidence.", "The gap depends on the order: in r²SCAN+U and on the same k-points, another state, with opposed spins and no net moment, has a gap that is 0.39 eV wider."]}, "run_times": {"this_property": ["HSE06 single point with band energies (18 atoms, 3×3×3 k-mesh, bands at 5 k-points, spin-polarised): 53 s on 16 vCPUs (Intel Xeon)."]}}